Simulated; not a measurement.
{"formula": "NiCl2", "space_group": "R-3m", "property": "orbital make-up of the electronic states", "method": {"name": "r²SCAN+U+rVV10 (U = 2.4 eV on Ni), with Löwdin's projections of the states", "program": "our DFT code", "known_error": "In our tests on eleven compounds of Cr to Ni, VASP's U, which acts on other orbitals than our DFT code's, gave the d states 1 to 9 points more of the valence edge, in one made the lowest empty state another band's, and moved the d states' centre up by up to 0.4 eV and the anion's p down by up to 0.6 in the five where those were compared, while another choice of orbitals often changes a share by 10 to 60% of itself."}, "notes": ["Our DFT code projects the states on free atoms' orbitals, made orthogonal by Löwdin's method, and our own script averages over energy, so counts and shares are approximate.", "A shell's centre is the mean energy of the middle 80% of its filled states, over all its element's atoms, and its marks are the means around their 10% and 90% points. Its count includes its share of the bonds, so a formally empty shell has one too.", "Energies are from the valence-band top, and states are counted down to −12 eV, or −17 for Cl 3p. A shell may have gaps between its marks, so its centre is a mean and needn't be a level. Weight in a distant band can pull a mark far out, and the centre too.", "The U lowers the filled states of the shell that it acts on and raises the empty ones, so these figures depend on its size.", "The shares of the highest filled and the lowest empty state are means over any states that are degenerate with them. Those within 0.3 eV can differ, since a flatter band nearby can outweigh that state.", "The rest of the states lies in shells that aren't named, such as most elements' outer s, or in no orbital, as between the atoms. Most metals' empty p shells aren't projected on, so their neighbours' counts and shares take in part of that weight.", "The remaining notes are on the crystal's structure and ground state.", "In our tests on five chlorides and bromides, the gap in r²SCAN with a U was up to 1.5 eV too narrow.", "r²SCAN+U+rVV10 can choose the wrong magnetic order, or give one to a crystal that really has none."], "values": {"filled_shells": {"Ni 3d": {"electrons_per_atom": 8.3, "centre_eV": -3.01, "lower_mark_eV": -5.1, "upper_mark_eV": -1.3}, "Cl 3p": {"electrons_per_atom": 5.5, "centre_eV": -2.26, "lower_mark_eV": -4.5, "upper_mark_eV": -0.5}}, "shares_within_0.3_eV_of_the_valence_band_top_percent": {"Cl 3p": 84, "Ni 3d": 16}, "shares_within_0.3_eV_of_the_conduction_band_bottom_percent": {"Ni 3d": 80, "Cl 3p": 17, "the rest": 2}, "shares_of_the_highest_filled_state_percent": {"Cl 3p": 83, "Ni 3d": 17}, "shares_of_the_lowest_empty_state_percent": {"Ni 3d": 82, "Cl 3p": 15, "the rest": 3}}, "structure": {"cell": {"a": 3.467, "c": 17.229}, "sites": [["Ni", "3a", 0, 0, 0], ["Cl", "6c", 0, 0, 0.2562]], "relaxed_in": "r²SCAN+U+rVV10 (U = 2.4 eV on Ni)", "starting_structure": "a measured one from the Crystallography Open Database"}, "ground_state": {"method": "r²SCAN+U+rVV10", "program": "our DFT code", "energy_above_hull_meV_per_atom": 0, "magnetic_order": "antiferromagnetic"}, "run_times": {"this_property": ["Our DFT code, r²SCAN+U+rVV10 single point with density of states (6 atoms, 9×9×9 k-mesh, 19×19×19 k-mesh for the density of states, spin-polarised): 25 s on 16 vCPUs (AMD EPYC)."]}}